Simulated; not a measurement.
{"formula": "KTlSiS3", "space_group": "C2/m", "property": "refractive index and optical absorption", "method": {"name": "r²SCAN+rVV10 by independent particles, moved to HSE06's gap, without excitons, local fields, phonons or spin–orbit coupling", "program": "dft", "known_error": "In our tests on 54 crystals with direct gaps over 1.2 eV, it missed the refractive index measured below the gap by 3% on average, while Abbe numbers were about a quarter too high, and absorption near the edge was often only half the measured."}, "notes": ["If p, d or f levels of Tl form a band edge, spin–orbit coupling mixes them, which can brighten a weak or forbidden transition, though not one that parity forbids, and can shrink the spread between polarisations.", "The onsets share the error of HSE06's gap. In our tests on 150 semiconductors to which it gave 1 to 4 eV, HSE06 missed the measured gap by 0.3 eV on average, and was up to about 1 eV too narrow in ionic ones.", "Coordinates of k are in the reciprocal axes of the conventional cell.", "The remaining notes are on the crystal's structure and ground state.", "The gap in r²SCAN+rVV10 is typically 20 to 30% too narrow, by our tests."], "caution": "Some of these results are doubtful; see the notes after them.", "structure": {"cell": {"a": 12.579, "b": 6.614, "c": 9.118, "beta": 123.18}, "sites": [["K", "4i", 0.1997, 0, 0.8186], ["Tl", "4i", 0.399, 0, 0.6071], ["Si", "4i", 0.1124, 0, 0.1798], ["S", "4g", 0, 0.2443, 0], ["S", "4i", 0.1064, 0, 0.4035], ["S", "4i", 0.2948, 0, 0.2268]], "relaxed_in": "r²SCAN+rVV10", "starting_structure": "a calculated one from the Open Quantum Materials Database"}, "values": {"refractive_index_at_long_wavelengths": 2.23, "electronic_permittivity": 4.98, "refractive_index_at_589_nm": 2.35, "refractive_index_at_589_nm_by_polarisation": {"at 20° from a": 2.27, "along b": 2.32, "at 53° from c": 2.46}, "birefringence_at_long_wavelengths": 0.15, "birefringence_at_589_nm": 0.188, "abbe_number": 13, "onset_of_direct_absorption_at_1_per_μm_eV": 3.52, "onset_above_band_gap_eV": 0.57, "onset_of_direct_absorption_at_10_per_μm_eV": 3.73, "direct_absorption_at_589_nm_per_μm": 0, "efficiency_of_an_ideal_solar_cell_0.5_μm_thick_by_direct_absorption_percent": 1.2}, "ground_state": {"method": "r²SCAN+rVV10", "program": "dft", "energy_above_hull_meV_per_atom": 0, "magnetic_order": "none"}, "notes_on_the_results": {"notes": ["Every transition is moved up by 0.44 eV, which makes the least direct gap 3.34 eV, as in HSE06. The band gap in HSE06 is 2.95 eV, and without phonons nothing is absorbed between the two.", "The transition across r²SCAN+rVV10's least direct gap, at the zone-boundary point k = (0.5, 0.5, 0), is forbidden or nearly so: its Kane energy 2|p|²/m is under 0.01 eV. The first transition at that point whose mean Kane energy is 1 eV or more lies 0.40 eV higher.", "Some polarisation reaches 1 per μm at 3.39 eV, and at 3.57 eV all of them do, a spread of 0.18 eV. The first polarisation lies along b and the last at 18° from a, 90° apart.", "Up to 10 eV, the mean ε₂, smoothed by 0.1 eV, has peaks of 5.3 at 4.3 eV and 7.5 at 7.8 eV.", "Sunlight (AM1.5G) offers 2.2 mA/cm² above the band gap of 2.95 eV, of which a film 500 nm thick on a mirror, with no reflection at its front, absorbs 0.5 by direct transitions. With only the radiative loss of a perfect absorber with that gap, a film's efficiency would be 1.2%. With so indirect a gap a real film also absorbs with a phonon's help, as silicon does, and could be far more efficient.", "Spin–orbit coupling, which is left out, narrows the least direct gap by 0.19 eV, and may move the onsets by as much.", "The remaining notes are on the crystal's structure and ground state.", "The crystal's relaxation began in space group P-1 with 12 atoms in the primitive cell, and ended within 0.03 Å of the higher symmetry of space group C2/m."]}, "run_times": {"this_property": ["HSE06 single point with band energies (12 atoms, 40 k-points, bands at 6 k-points): 21 s on 16 vCPUs (Intel Xeon).", "r²SCAN+rVV10 single point with independent-particle optics (12 atoms, 60 k-points, 102 bands, k·p interpolation between the k-points): 31 s on 16 vCPUs (Intel Xeon).", "r²SCAN+rVV10 single point with independent-particle optics (12 atoms, 60 k-points, 1 k-point for the optics, 26 empty bands): 17 s on 16 vCPUs (Intel Xeon).", "Together these used 18 vCPU-minutes."]}}